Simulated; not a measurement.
{"material": "amorphous Si₂Sm₂O₇ on GaN", "family": "amorphous insulators on GaN and silicon carbide", "design": {"channel": "GaN", "host": "Si", "guest": "Sm", "share": 0.5, "nitrogen": 0}, "what": "one periodic stack of amorphous Si₂Sm₂O₇ and GaN(0001), with two interfaces", "formula": "Ga120Sm20H18N120O79Si20", "method": "Quenched from the melt with the learned potential PET-MAD, and partly relaxed in r²SCAN (our DFT code) with the channel's inner planes held. The barriers use this stack's line-up, HSE06 edges for the channel, and dielectric-dependent PBE0 edges for the vibrating glass. The channel is two mirrored halves, whose backs are capped with hydrogen and face each other across a gap.", "check_against_measurements": {"summary": "Barriers for holes were compared with 18 photoemission values from three groups, mostly of simple oxides on GaN. A change of insulator within one group's values was 0.63 eV off, against 1.03 eV for predicting no change, but among the metal oxides alone it was hardly better than predicting no change. Barriers for electrons failed the same check (1.6 eV off, no better than no change), and oxynitrides, the interface's own dipole and the other properties are unchecked.", "properties": {"barrier for holes": {"bar": "missed, with an error in a change of 0.63 eV, where 0.5 was allowed and predicting no change gives 1.03", "least_change_taken_as_resolved": "0.65 eV"}}, "failed": {"barrier for electrons": "an error in a change of 1.63 eV, against a bar of 0.50 and 1.60 for predicting no change"}}, "known_limit": "Against 12 measured cases on GaN and SiC, ten of this method's conduction edges were within about 0.8 eV, as often high as low. MgO's was about 3 eV too low, and that of an oxide of Al and Ti 1.5 eV too high. So a change in the barrier for electrons between insulators was no better than predicting none. Where our DFT code holds a lanthanide's 4f shell in the core, it uses pslibrary's PAW files with an added f projector. That projector was set by agreement with VASP, so a repeat in VASP isn't wholly independent.", "caveats": ["The learned potential treated Sm as Y. DFT has Sm with its 4f shell in the core, so the edges leave out any 4f levels.", "By our own rule, a cell is partly crystallised if its cations' strongest Bragg peak is over half a perfect crystal's. Glassy ones have 0.15 to 0.4 of it, and some lie between.", "The hybrid's gaps of these glasses can miss those of real films by about 2 eV either way. Silica's is 9.9 eV against a measured 8.9 (Afanas'ev and Stesmans, 2000), and MgO's barriers on GaN are 2.3 eV for holes and 0.1 for electrons, against a measured 1.2 and 2.8 (Supardan and colleagues, 2019)."], "against_photoemission": "This very pair wasn't compared. In the check's SiO₂ on GaN, the barrier for holes is within 0.1 eV of the median of 2 series of measurements (whose values span 1.2 eV). This design may miss by another amount.", "quench_ps": 13.8, "partly_crystallised": false, "strongest_bragg_peak_of_the_cations": 0.199, "barriers_ev": {"electrons": 2.323, "holes": 1.543}, "r2scan_gap_at_one_k_point_ev": 2.165, "largest_force_left_ev_angstrom": 0.204, "structure_from_learned_potential": {"lattice_angstrom": [[9.567, 5.524, 0.0], [-9.567, 5.524, 0.0], [0.0, 0.0, 45.771]], "sites_fractional": [["Ga", 0.9986, 0.5001, 0.6141], ["Ga", 0.1604, 0.8344, 0.6139], ["Ga", 0.9969, 0.9966, 0.6124], ["Ga", 0.1602, 0.3304, 0.6149], ["Ga", 0.3318, 0.6599, 0.6123], ["Ga", 0.3284, 0.1653, 0.6109], ["Ga", 0.4941, 0.4965, 0.6101], ["Ga", 0.6608, 0.8365, 0.6129], ["Ga", 0.4878, 0.9902, 0.6131], ["Ga", 0.6574, 0.3282, 0.6154], ["Ga", 0.8257, 0.6612, 0.6121], ["Ga", 0.8327, 0.1734, 0.6107], ["N", 0.1642, 0.6688, 0.6006], ["N", 0.3261, 0.9967, 0.5988], ["N", 0.16, 0.1647, 0.5992], ["N", 0.3253, 0.4909, 0.5978], ["N", 0.4947, 0.8293, 0.5977], ["N", 0.4988, 0.3311, 0.5976], ["N", 0.6617, 0.669, 0.5993], ["N", 0.8318, 0.0019, 0.5997], ["N", 0.6572, 0.1616, 0.6005], ["N", 0.8276, 0.4922, 0.6002], ["N", 0.9935, 0.8289, 0.5988], ["N", 0.0005, 0.3378, 0.5978], ["Ga", 0.1662, 0.667, 0.557], ["Ga", 0.3324, 0.9992, 0.5562], ["Ga", 0.1657, 0.1674, 0.5564], ["Ga", 0.3315, 0.4982, 0.5559], ["Ga", 0.4995, 0.8328, 0.5559], ["Ga", 0.5007, 0.333, 0.5557], ["Ga", 0.6661, 0.6675, 0.5562], ["Ga", 0.8333, 0.0001, 0.5564], ["Ga", 0.6647, 0.1663, 0.5569], ["Ga", 0.8326, 0.4979, 0.5569], ["Ga", 0.9997, 0.8328, 0.5561], ["Ga", 0.0014, 0.3348, 0.556], ["N", 0.0, 0.5, 0.5423], ["N", 0.1667, 0.8333, 0.5423], ["N", 0.0, 0.0, 0.5423], ["N", 0.1667, 0.3333, 0.5423], ["N", 0.3333, 0.6667, 0.5423], ["N", 0.3333, 0.1667, 0.5423], ["N", 0.5, 0.5, 0.5423], ["N", 0.6667, 0.8333, 0.5423], ["N", 0.5, 0.0, 0.5423], ["N", 0.6667, 0.3333, 0.5423], ["N", 0.8333, 0.6667, 0.5423], ["N", 0.8333, 0.1667, 0.5423], ["Ga", 0.0, 0.5, 0.4995], ["Ga", 0.1667, 0.8333, 0.4995], ["Ga", 0.0, 0.0, 0.4995], ["Ga", 0.1667, 0.3333, 0.4995], ["Ga", 0.3333, 0.6667, 0.4995], ["Ga", 0.3333, 0.1667, 0.4995], ["Ga", 0.5, 0.5, 0.4995], ["Ga", 0.6667, 0.8333, 0.4995], ["Ga", 0.5, 0.0, 0.4995], ["Ga", 0.6667, 0.3333, 0.4995], ["Ga", 0.8333, 0.6667, 0.4995], ["Ga", 0.8333, 0.1667, 0.4995], ["N", 0.1667, 0.6667, 0.4855], ["N", 0.3333, 1.0, 0.4855], ["N", 0.1667, 0.1667, 0.4855], ["N", 0.3333, 0.5, 0.4855], ["N", 0.5, 0.8333, 0.4855], ["N", 0.5, 0.3333, 0.4855], ["N", 0.6667, 0.6667, 0.4855], ["N", 0.8333, 1.0, 0.4855], ["N", 0.6667, 0.1667, 0.4855], ["N", 0.8333, 0.5, 0.4855], ["N", 0.0, 0.8333, 0.4855], ["N", 1.0, 0.3333, 0.4855], ["Ga", 0.1667, 0.6667, 0.4428], ["Ga", 0.3333, 1.0, 0.4428], ["Ga", 0.1667, 0.1667, 0.4428], ["Ga", 0.3333, 0.5, 0.4428], ["Ga", 0.5, 0.8333, 0.4428], ["Ga", 0.5, 0.3333, 0.4428], ["Ga", 0.6667, 0.6667, 0.4428], ["Ga", 0.8333, 1.0, 0.4428], ["Ga", 0.6667, 0.1667, 0.4428], ["Ga", 0.8333, 0.5, 0.4428], ["Ga", 0.0, 0.8333, 0.4428], ["Ga", 1.0, 0.3333, 0.4428], ["N", 0.0, 0.5, 0.4288], ["N", 0.1667, 0.8333, 0.4288], ["N", 0.0, 0.0, 0.4288], ["N", 0.1667, 0.3333, 0.4288], ["N", 0.3333, 0.6667, 0.4288], ["N", 0.3333, 0.1667, 0.4288], ["N", 0.5, 0.5, 0.4288], ["N", 0.6667, 0.8333, 0.4288], ["N", 0.5, 0.0, 0.4288], ["N", 0.6667, 0.3333, 0.4288], ["N", 0.8333, 0.6667, 0.4288], ["N", 0.8333, 0.1667, 0.4288], ["Ga", 0.0, 0.5, 0.386], ["Ga", 0.1667, 0.8333, 0.386], ["Ga", 0.0, 0.0, 0.386], ["Ga", 0.1667, 0.3333, 0.386], ["Ga", 0.3333, 0.6667, 0.386], ["Ga", 0.3333, 0.1667, 0.386], ["Ga", 0.5, 0.5, 0.386], ["Ga", 0.6667, 0.8333, 0.386], ["Ga", 0.5, 0.0, 0.386], ["Ga", 0.6667, 0.3333, 0.386], ["Ga", 0.8333, 0.6667, 0.386], ["Ga", 0.8333, 0.1667, 0.386], ["N", 0.1667, 0.6667, 0.372], ["N", 0.3333, 1.0, 0.372], ["N", 0.1667, 0.1667, 0.372], ["N", 0.3333, 0.5, 0.372], ["N", 0.5, 0.8333, 0.372], ["N", 0.5, 0.3333, 0.372], ["N", 0.6667, 0.6667, 0.372], ["N", 0.8333, 1.0, 0.372], ["N", 0.6667, 0.1667, 0.372], ["N", 0.8333, 0.5, 0.372], ["N", 0.0, 0.8333, 0.372], ["N", 1.0, 0.3333, 0.372], ["H", 0.3333, 1.0, 0.3498], ["H", 0.1667, 0.1667, 0.3498], ["H", 0.3333, 0.5, 0.3498], ["H", 0.5, 0.8333, 0.3498], ["H", 0.6667, 0.6667, 0.3498], ["H", 0.6667, 0.1667, 0.3498], ["H", 0.8333, 0.5, 0.3498], ["H", 0.0, 0.8333, 0.3498], ["H", 1.0, 0.3333, 0.3498], ["Ga", 0.0085, 0.5127, 0.9986], ["Ga", 0.1733, 0.8446, 0.0015], ["Ga", 0.0023, 0.0092, 0.9998], ["Ga", 0.1683, 0.3415, 0.9989], ["Ga", 0.3428, 0.6784, 0.9976], ["Ga", 0.3377, 0.1749, 0.0008], ["Ga", 0.5089, 0.5101, 0.0029], ["Ga", 0.6749, 0.8402, 0.0002], ["Ga", 0.5086, 0.0112, 0.9983], ["Ga", 0.6742, 0.3398, 0.0021], ["Ga", 0.8377, 0.6732, 0.9988], ["Ga", 0.8424, 0.1776, 0.999], ["N", 0.1761, 0.6778, 0.0131], ["N", 0.3414, 0.0104, 0.0138], ["N", 0.1721, 0.1761, 0.0139], ["N", 0.3391, 0.509, 0.0128], ["N", 0.506, 0.8426, 0.0132], ["N", 0.5036, 0.3383, 0.0144], ["N", 0.6749, 0.6735, 0.015], ["N", 0.8405, 0.0109, 0.0145], ["N", 0.6742, 0.1744, 0.0142], ["N", 0.8409, 0.5092, 0.0139], ["N", 0.0016, 0.8391, 0.0133], ["N", 0.0062, 0.3455, 0.0137], ["Ga", 0.1682, 0.6676, 0.0562], ["Ga", 0.3353, 0.0015, 0.0567], ["Ga", 0.1671, 0.168, 0.0566], ["Ga", 0.3333, 0.5013, 0.0562], ["Ga", 0.5005, 0.8344, 0.0559], ["Ga", 0.5002, 0.3333, 0.0573], ["Ga", 0.6687, 0.6683, 0.0572], ["Ga", 0.8344, 0.0018, 0.0566], ["Ga", 0.6679, 0.1669, 0.0566], ["Ga", 0.8352, 0.5018, 0.0566], ["Ga", 0.9994, 0.8337, 0.0564], ["Ga", 0.0004, 0.3346, 0.0562], ["N", 0.0, 0.5, 0.0707], ["N", 0.1667, 0.8333, 0.0707], ["N", 0.0, 0.0, 0.0707], ["N", 0.1667, 0.3333, 0.0707], ["N", 0.3333, 0.6667, 0.0707], ["N", 0.3333, 0.1667, 0.0707], ["N", 0.5, 0.5, 0.0707], ["N", 0.6667, 0.8333, 0.0707], ["N", 0.5, 0.0, 0.0707], ["N", 0.6667, 0.3333, 0.0707], ["N", 0.8333, 0.6667, 0.0707], ["N", 0.8333, 0.1667, 0.0707], ["Ga", 0.0, 0.5, 0.1135], ["Ga", 0.1667, 0.8333, 0.1135], ["Ga", 0.0, 0.0, 0.1135], ["Ga", 0.1667, 0.3333, 0.1135], ["Ga", 0.3333, 0.6667, 0.1135], ["Ga", 0.3333, 0.1667, 0.1135], ["Ga", 0.5, 0.5, 0.1135], ["Ga", 0.6667, 0.8333, 0.1135], ["Ga", 0.5, 0.0, 0.1135], ["Ga", 0.6667, 0.3333, 0.1135], ["Ga", 0.8333, 0.6667, 0.1135], ["Ga", 0.8333, 0.1667, 0.1135], ["N", 0.1667, 0.6667, 0.1275], ["N", 0.3333, 1.0, 0.1275], ["N", 0.1667, 0.1667, 0.1275], ["N", 0.3333, 0.5, 0.1275], ["N", 0.5, 0.8333, 0.1275], ["N", 0.5, 0.3333, 0.1275], ["N", 0.6667, 0.6667, 0.1275], ["N", 0.8333, 1.0, 0.1275], ["N", 0.6667, 0.1667, 0.1275], ["N", 0.8333, 0.5, 0.1275], ["N", 0.0, 0.8333, 0.1275], ["N", 1.0, 0.3333, 0.1275], ["Ga", 0.1667, 0.6667, 0.1702], ["Ga", 0.3333, 1.0, 0.1702], ["Ga", 0.1667, 0.1667, 0.1702], ["Ga", 0.3333, 0.5, 0.1702], ["Ga", 0.5, 0.8333, 0.1702], ["Ga", 0.5, 0.3333, 0.1702], ["Ga", 0.6667, 0.6667, 0.1702], ["Ga", 0.8333, 1.0, 0.1702], ["Ga", 0.6667, 0.1667, 0.1702], ["Ga", 0.8333, 0.5, 0.1702], ["Ga", 0.0, 0.8333, 0.1702], ["Ga", 1.0, 0.3333, 0.1702], ["N", 0.0, 0.5, 0.1842], ["N", 0.1667, 0.8333, 0.1842], ["N", 0.0, 0.0, 0.1842], ["N", 0.1667, 0.3333, 0.1842], ["N", 0.3333, 0.6667, 0.1842], ["N", 0.3333, 0.1667, 0.1842], ["N", 0.5, 0.5, 0.1842], ["N", 0.6667, 0.8333, 0.1842], ["N", 0.5, 0.0, 0.1842], ["N", 0.6667, 0.3333, 0.1842], ["N", 0.8333, 0.6667, 0.1842], ["N", 0.8333, 0.1667, 0.1842], ["Ga", 0.0, 0.5, 0.227], ["Ga", 0.1667, 0.8333, 0.227], ["Ga", 0.0, 0.0, 0.227], ["Ga", 0.1667, 0.3333, 0.227], ["Ga", 0.3333, 0.6667, 0.227], ["Ga", 0.3333, 0.1667, 0.227], ["Ga", 0.5, 0.5, 0.227], ["Ga", 0.6667, 0.8333, 0.227], ["Ga", 0.5, 0.0, 0.227], ["Ga", 0.6667, 0.3333, 0.227], ["Ga", 0.8333, 0.6667, 0.227], ["Ga", 0.8333, 0.1667, 0.227], ["N", 0.1667, 0.6667, 0.241], ["N", 0.3333, 1.0, 0.241], ["N", 0.1667, 0.1667, 0.241], ["N", 0.3333, 0.5, 0.241], ["N", 0.5, 0.8333, 0.241], ["N", 0.5, 0.3333, 0.241], ["N", 0.6667, 0.6667, 0.241], ["N", 0.8333, 1.0, 0.241], ["N", 0.6667, 0.1667, 0.241], ["N", 0.8333, 0.5, 0.241], ["N", 0.0, 0.8333, 0.241], ["N", 1.0, 0.3333, 0.241], ["H", 0.3333, 1.0, 0.2632], ["H", 0.1667, 0.1667, 0.2632], ["H", 0.3333, 0.5, 0.2632], ["H", 0.5, 0.8333, 0.2632], ["H", 0.6667, 0.6667, 0.2632], ["H", 0.6667, 0.1667, 0.2632], ["H", 0.8333, 0.5, 0.2632], ["H", 0.0, 0.8333, 0.2632], ["H", 1.0, 0.3333, 0.2632], ["O", 0.0993, 0.448, 0.7582], ["Si", 0.4655, 0.2785, 0.796], ["Sm", 0.5847, 0.4468, 0.8648], ["O", 0.3316, 0.178, 0.6505], ["O", 0.554, 0.4343, 0.7859], ["O", 0.8015, 0.8569, 0.8273], ["O", 0.6993, 0.3525, 0.8443], ["O", 0.4356, 0.7759, 0.8475], ["O", 0.2825, 0.7847, 0.9097], ["O", 0.231, 0.7777, 0.7223], ["O", 0.1514, 0.2749, 0.735], ["Sm", 0.6566, 0.8492, 0.8679], ["O", 0.1449, 0.9865, 0.9133], ["Sm", 0.9276, 0.8574, 0.7429], ["O", 0.4809, 0.1489, 0.7304], ["O", 0.5834, 0.0524, 0.8992], ["O", 0.8909, 0.016, 0.7233], ["O", 0.3794, 0.5262, 0.7382], ["O", 0.176, 0.1174, 0.8525], ["Sm", 0.3476, 0.3853, 0.9362], ["Si", 0.4618, 0.3159, 0.664], ["O", 0.9719, 0.5946, 0.751], ["O", 0.176, 0.8839, 0.9615], ["O", 0.682, 0.1116, 0.7513], ["Si", 0.3685, 0.7111, 0.9225], ["Sm", 0.5565, 0.6155, 0.7691], ["O", 0.1384, 0.838, 0.6556], ["Sm", 0.9189, 0.4939, 0.8531], ["O", 0.6509, 0.0475, 0.8507], ["Sm", 0.0317, 0.0722, 0.8887], ["O", 0.538, 0.5087, 0.9619], ["O", 0.361, 0.6937, 0.9574], ["O", 0.5252, 0.7906, 0.9086], ["Sm", 0.4366, 0.5704, 0.6873], ["O", 0.9618, 0.4685, 0.8038], ["O", 0.9896, 0.9731, 0.6536], ["Si", 0.5461, 0.9063, 0.6728], ["Sm", 0.0564, 0.7059, 0.9277], ["O", 0.8538, 0.189, 0.9591], ["O", 0.9371, 0.7868, 0.6948], ["O", 0.6625, 0.666, 0.6945], ["O", 0.4292, 0.2809, 0.8315], ["O", 0.1969, 0.5007, 0.7019], ["O", 0.405, 0.9386, 0.7664], ["Si", 0.8119, 0.5236, 0.7392], ["O", 0.105, 0.3036, 0.8948], ["O", 0.8146, 0.0552, 0.8937], ["O", 0.3165, 0.1847, 0.7799], ["O", 0.3302, 0.0141, 0.8378], ["Sm", 0.2257, 0.6994, 0.6803], ["O", 0.0044, 0.5473, 0.8971], ["Si", 0.0682, 0.9123, 0.6751], ["O", 0.2894, 0.5455, 0.9103], ["Sm", 0.9891, 0.3679, 0.9293], ["Sm", 0.408, 0.9282, 0.8712], ["O", 0.654, 0.0485, 0.6896], ["O", 0.2586, 0.502, 0.851], ["O", 0.8551, 0.2188, 0.65], ["Sm", 0.9132, 0.1881, 0.7482], ["O", 0.8739, 0.8566, 0.8779], ["O", 0.0252, 0.5418, 0.9586], ["Si", 0.2099, 0.4427, 0.7338], ["Sm", 0.7427, 0.2162, 0.8164], ["Sm", 0.2924, 0.18, 0.7298], ["O", 0.4175, 0.6101, 0.8022], ["O", 0.8373, 0.0943, 0.7964], ["O", 0.7966, 0.6174, 0.854], ["O", 0.1707, 0.3547, 0.9588], ["O", 0.4238, 0.1722, 0.8839], ["O", 0.8059, 0.6288, 0.6506], ["O", 0.0403, 0.029, 0.9602], ["O", 0.743, 0.362, 0.7454], ["O", 0.3353, 0.6278, 0.6505], ["O", 0.7308, 0.8362, 0.7719], ["O", 0.4383, 0.3385, 0.6979], ["Si", 0.4101, 0.6244, 0.8363], ["O", 0.7787, 0.2739, 0.9068], ["Si", 0.532, 0.0945, 0.7583], ["O", 0.458, 0.7806, 0.6949], ["O", 0.1527, 0.9074, 0.7591], ["Si", 0.3353, 0.1483, 0.8543], ["Si", 0.246, 0.8291, 0.7549], ["O", 0.6689, 0.3633, 0.9618], ["Sm", 0.5598, 0.2032, 0.9253], ["O", 0.9883, 0.987, 0.7845], ["Si", 0.8324, 0.9455, 0.796], ["Si", 0.0528, 0.5516, 0.7754], ["Sm", 0.681, 0.2536, 0.7032], ["Si", 0.6742, 0.5032, 0.9477], ["O", 0.4782, 0.4601, 0.6496], ["O", 0.6067, 0.3083, 0.6568], ["O", 0.5407, 0.6205, 0.8531], ["Sm", 0.165, 0.9811, 0.8045], ["O", 0.3215, 0.1691, 0.9557], ["O", 0.6605, 0.8819, 0.6527], ["O", 0.622, 0.4489, 0.9147], ["O", 0.5334, 0.0449, 0.9588], ["O", 0.4413, 0.9304, 0.6517], ["Sm", 0.8524, 0.0452, 0.6793], ["Si", 0.2503, 0.4331, 0.8825], ["Si", 0.8801, 0.7823, 0.8476], ["O", 0.5487, 0.1873, 0.7895], ["O", 0.1906, 0.7053, 0.7805], ["Si", 0.9985, 0.3452, 0.6678], ["O", 0.7985, 0.5186, 0.7023], ["O", 0.1529, 0.0181, 0.7008], ["Sm", 0.6861, 0.9929, 0.9379], ["O", 0.0232, 0.8142, 0.833], ["O", 0.7635, 0.6326, 0.7493], ["O", 0.1158, 0.309, 0.6552], ["O", 0.7008, 0.8441, 0.9619], ["O", 0.0207, 0.4952, 0.6557], ["Si", 0.1714, 0.0191, 0.9477], ["O", 0.3644, 0.3837, 0.8875], ["Si", 0.788, 0.6446, 0.6844], ["O", 0.8219, 0.6407, 0.9562], ["O", 0.9231, 0.2814, 0.7001], ["O", 0.8759, 0.2693, 0.8567], ["Si", 0.7512, 0.1567, 0.88]]}, "structure_after_r2scan": {"lattice_angstrom": [[9.567, 5.524, 0.0], [-9.567, 5.524, 0.0], [0.0, 0.0, 45.771]], "sites_fractional": [["Ga", 0.9996, 0.496, 0.6144], ["Ga", 0.1628, 0.8329, 0.6119], ["Ga", 0.997, 0.9932, 0.6113], ["Ga", 0.1589, 0.3246, 0.6148], ["Ga", 0.3348, 0.6568, 0.6114], ["Ga", 0.3306, 0.1634, 0.6105], ["Ga", 0.4956, 0.4939, 0.6097], ["Ga", 0.6642, 0.8365, 0.6131], ["Ga", 0.4923, 0.9905, 0.6134], ["Ga", 0.6606, 0.3271, 0.614], ["Ga", 0.8277, 0.6586, 0.6116], ["Ga", 0.8349, 0.1746, 0.6136], ["N", 0.1661, 0.6656, 0.6004], ["N", 0.3303, 0.9958, 0.5986], ["N", 0.1617, 0.1615, 0.5988], ["N", 0.3256, 0.4864, 0.5977], ["N", 0.4974, 0.8289, 0.5979], ["N", 0.5003, 0.3293, 0.597], ["N", 0.6636, 0.6677, 0.5994], ["N", 0.8336, 0.0031, 0.5999], ["N", 0.6605, 0.1602, 0.6003], ["N", 0.8309, 0.4909, 0.5995], ["N", 0.9945, 0.8259, 0.598], ["N", 0.0013, 0.3349, 0.5982], ["Ga", 0.1662, 0.6662, 0.5569], ["Ga", 0.3335, 0.9994, 0.556], ["Ga", 0.1661, 0.1672, 0.5563], ["Ga", 0.3313, 0.4974, 0.5558], ["Ga", 0.5, 0.8331, 0.556], ["Ga", 0.5008, 0.3328, 0.5554], ["Ga", 0.6664, 0.6676, 0.5563], ["Ga", 0.8334, 0.0011, 0.5567], ["Ga", 0.6658, 0.1659, 0.557], ["Ga", 0.8332, 0.4978, 0.5567], ["Ga", 0.9995, 0.8324, 0.5557], ["Ga", 0.0008, 0.334, 0.5563], ["N", 0.0, 0.5, 0.5423], ["N", 0.1667, 0.8333, 0.5423], ["N", 0.0, 0.0, 0.5423], ["N", 0.1667, 0.3333, 0.5423], ["N", 0.3333, 0.6667, 0.5423], ["N", 0.3333, 0.1667, 0.5423], ["N", 0.5, 0.5, 0.5423], ["N", 0.6667, 0.8333, 0.5423], ["N", 0.5, 0.0, 0.5423], ["N", 0.6667, 0.3333, 0.5423], ["N", 0.8333, 0.6667, 0.5423], ["N", 0.8333, 0.1667, 0.5423], ["Ga", 0.0, 0.5, 0.4995], ["Ga", 0.1667, 0.8333, 0.4995], ["Ga", 0.0, 0.0, 0.4995], ["Ga", 0.1667, 0.3333, 0.4995], ["Ga", 0.3333, 0.6667, 0.4995], ["Ga", 0.3333, 0.1667, 0.4995], ["Ga", 0.5, 0.5, 0.4995], ["Ga", 0.6667, 0.8333, 0.4995], ["Ga", 0.5, 0.0, 0.4995], ["Ga", 0.6667, 0.3333, 0.4995], ["Ga", 0.8333, 0.6667, 0.4995], ["Ga", 0.8333, 0.1667, 0.4995], ["N", 0.1667, 0.6667, 0.4855], ["N", 0.3333, 1.0, 0.4855], ["N", 0.1667, 0.1667, 0.4855], ["N", 0.3333, 0.5, 0.4855], ["N", 0.5, 0.8333, 0.4855], ["N", 0.5, 0.3333, 0.4855], ["N", 0.6667, 0.6667, 0.4855], ["N", 0.8333, 1.0, 0.4855], ["N", 0.6667, 0.1667, 0.4855], ["N", 0.8333, 0.5, 0.4855], ["N", 0.0, 0.8333, 0.4855], ["N", 1.0, 0.3333, 0.4855], ["Ga", 0.1667, 0.6667, 0.4428], ["Ga", 0.3333, 1.0, 0.4428], ["Ga", 0.1667, 0.1667, 0.4428], ["Ga", 0.3333, 0.5, 0.4428], ["Ga", 0.5, 0.8333, 0.4428], ["Ga", 0.5, 0.3333, 0.4428], ["Ga", 0.6667, 0.6667, 0.4428], ["Ga", 0.8333, 1.0, 0.4428], ["Ga", 0.6667, 0.1667, 0.4428], ["Ga", 0.8333, 0.5, 0.4428], ["Ga", 0.0, 0.8333, 0.4428], ["Ga", 1.0, 0.3333, 0.4428], ["N", 0.0, 0.5, 0.4288], ["N", 0.1667, 0.8333, 0.4288], ["N", 0.0, 0.0, 0.4288], ["N", 0.1667, 0.3333, 0.4288], ["N", 0.3333, 0.6667, 0.4288], ["N", 0.3333, 0.1667, 0.4288], ["N", 0.5, 0.5, 0.4288], ["N", 0.6667, 0.8333, 0.4288], ["N", 0.5, 0.0, 0.4288], ["N", 0.6667, 0.3333, 0.4288], ["N", 0.8333, 0.6667, 0.4288], ["N", 0.8333, 0.1667, 0.4288], ["Ga", 0.0, 0.5, 0.386], ["Ga", 0.1667, 0.8333, 0.386], ["Ga", 0.0, 0.0, 0.386], ["Ga", 0.1667, 0.3333, 0.386], ["Ga", 0.3333, 0.6667, 0.386], ["Ga", 0.3333, 0.1667, 0.386], ["Ga", 0.5, 0.5, 0.386], ["Ga", 0.6667, 0.8333, 0.386], ["Ga", 0.5, 0.0, 0.386], ["Ga", 0.6667, 0.3333, 0.386], ["Ga", 0.8333, 0.6667, 0.386], ["Ga", 0.8333, 0.1667, 0.386], ["N", 0.1667, 0.6667, 0.372], ["N", 0.3333, 1.0, 0.372], ["N", 0.1667, 0.1667, 0.372], ["N", 0.3333, 0.5, 0.372], ["N", 0.5, 0.8333, 0.372], ["N", 0.5, 0.3333, 0.372], ["N", 0.6667, 0.6667, 0.372], ["N", 0.8333, 1.0, 0.372], ["N", 0.6667, 0.1667, 0.372], ["N", 0.8333, 0.5, 0.372], ["N", 0.0, 0.8333, 0.372], ["N", 1.0, 0.3333, 0.372], ["H", 0.3333, 1.0, 0.3498], ["H", 0.1667, 0.1667, 0.3498], ["H", 0.3333, 0.5, 0.3498], ["H", 0.5, 0.8333, 0.3498], ["H", 0.6667, 0.6667, 0.3498], ["H", 0.6667, 0.1667, 0.3498], ["H", 0.8333, 0.5, 0.3498], ["H", 0.0, 0.8333, 0.3498], ["H", 1.0, 0.3333, 0.3498], ["Ga", 0.0049, 0.51, 0.9985], ["Ga", 0.1702, 0.8394, 0.0007], ["Ga", 0.0, 0.0049, 0.0], ["Ga", 0.1638, 0.3365, 0.0], ["Ga", 0.3394, 0.6725, 0.9977], ["Ga", 0.3356, 0.171, 0.002], ["Ga", 0.5061, 0.5058, 0.0036], ["Ga", 0.6719, 0.8339, 0.0008], ["Ga", 0.504, 0.006, 0.999], ["Ga", 0.6715, 0.3358, 0.0024], ["Ga", 0.8335, 0.6685, 0.9991], ["Ga", 0.8381, 0.172, 0.0001], ["N", 0.1741, 0.6743, 0.013], ["N", 0.3373, 0.0052, 0.0142], ["N", 0.169, 0.1718, 0.0145], ["N", 0.3362, 0.5046, 0.0132], ["N", 0.5031, 0.8376, 0.0132], ["N", 0.5019, 0.3349, 0.015], ["N", 0.6721, 0.6687, 0.0157], ["N", 0.8376, 0.0055, 0.0148], ["N", 0.67, 0.1699, 0.0146], ["N", 0.8374, 0.5055, 0.0142], ["N", 0.9991, 0.8346, 0.0133], ["N", 0.0021, 0.3422, 0.0141], ["Ga", 0.1679, 0.6673, 0.056], ["Ga", 0.3344, 0.0004, 0.0568], ["Ga", 0.1665, 0.1674, 0.0568], ["Ga", 0.3329, 0.5009, 0.0563], ["Ga", 0.5, 0.8338, 0.0559], ["Ga", 0.5001, 0.333, 0.0575], ["Ga", 0.6685, 0.6677, 0.0575], ["Ga", 0.8341, 0.001, 0.0567], ["Ga", 0.6671, 0.1664, 0.0568], ["Ga", 0.8348, 0.5015, 0.0566], ["Ga", 0.9991, 0.8331, 0.0563], ["Ga", 0.9998, 0.3346, 0.0564], ["N", 0.0, 0.5, 0.0707], ["N", 0.1667, 0.8333, 0.0707], ["N", 0.0, 0.0, 0.0707], ["N", 0.1667, 0.3333, 0.0707], ["N", 0.3333, 0.6667, 0.0707], ["N", 0.3333, 0.1667, 0.0707], ["N", 0.5, 0.5, 0.0707], ["N", 0.6667, 0.8333, 0.0707], ["N", 0.5, 0.0, 0.0707], ["N", 0.6667, 0.3333, 0.0707], ["N", 0.8333, 0.6667, 0.0707], ["N", 0.8333, 0.1667, 0.0707], ["Ga", 0.0, 0.5, 0.1135], ["Ga", 0.1667, 0.8333, 0.1135], ["Ga", 0.0, 0.0, 0.1135], ["Ga", 0.1667, 0.3333, 0.1135], ["Ga", 0.3333, 0.6667, 0.1135], ["Ga", 0.3333, 0.1667, 0.1135], ["Ga", 0.5, 0.5, 0.1135], ["Ga", 0.6667, 0.8333, 0.1135], ["Ga", 0.5, 0.0, 0.1135], ["Ga", 0.6667, 0.3333, 0.1135], ["Ga", 0.8333, 0.6667, 0.1135], ["Ga", 0.8333, 0.1667, 0.1135], ["N", 0.1667, 0.6667, 0.1275], ["N", 0.3333, 1.0, 0.1275], ["N", 0.1667, 0.1667, 0.1275], ["N", 0.3333, 0.5, 0.1275], ["N", 0.5, 0.8333, 0.1275], ["N", 0.5, 0.3333, 0.1275], ["N", 0.6667, 0.6667, 0.1275], ["N", 0.8333, 1.0, 0.1275], ["N", 0.6667, 0.1667, 0.1275], ["N", 0.8333, 0.5, 0.1275], ["N", 0.0, 0.8333, 0.1275], ["N", 1.0, 0.3333, 0.1275], ["Ga", 0.1667, 0.6667, 0.1702], ["Ga", 0.3333, 1.0, 0.1702], ["Ga", 0.1667, 0.1667, 0.1702], ["Ga", 0.3333, 0.5, 0.1702], ["Ga", 0.5, 0.8333, 0.1702], ["Ga", 0.5, 0.3333, 0.1702], ["Ga", 0.6667, 0.6667, 0.1702], ["Ga", 0.8333, 1.0, 0.1702], ["Ga", 0.6667, 0.1667, 0.1702], ["Ga", 0.8333, 0.5, 0.1702], ["Ga", 0.0, 0.8333, 0.1702], ["Ga", 1.0, 0.3333, 0.1702], ["N", 0.0, 0.5, 0.1842], ["N", 0.1667, 0.8333, 0.1842], ["N", 0.0, 0.0, 0.1842], ["N", 0.1667, 0.3333, 0.1842], ["N", 0.3333, 0.6667, 0.1842], ["N", 0.3333, 0.1667, 0.1842], ["N", 0.5, 0.5, 0.1842], ["N", 0.6667, 0.8333, 0.1842], ["N", 0.5, 0.0, 0.1842], ["N", 0.6667, 0.3333, 0.1842], ["N", 0.8333, 0.6667, 0.1842], ["N", 0.8333, 0.1667, 0.1842], ["Ga", 0.0, 0.5, 0.227], ["Ga", 0.1667, 0.8333, 0.227], ["Ga", 0.0, 0.0, 0.227], ["Ga", 0.1667, 0.3333, 0.227], ["Ga", 0.3333, 0.6667, 0.227], ["Ga", 0.3333, 0.1667, 0.227], ["Ga", 0.5, 0.5, 0.227], ["Ga", 0.6667, 0.8333, 0.227], ["Ga", 0.5, 0.0, 0.227], ["Ga", 0.6667, 0.3333, 0.227], ["Ga", 0.8333, 0.6667, 0.227], ["Ga", 0.8333, 0.1667, 0.227], ["N", 0.1667, 0.6667, 0.241], ["N", 0.3333, 1.0, 0.241], ["N", 0.1667, 0.1667, 0.241], ["N", 0.3333, 0.5, 0.241], ["N", 0.5, 0.8333, 0.241], ["N", 0.5, 0.3333, 0.241], ["N", 0.6667, 0.6667, 0.241], ["N", 0.8333, 1.0, 0.241], ["N", 0.6667, 0.1667, 0.241], ["N", 0.8333, 0.5, 0.241], ["N", 0.0, 0.8333, 0.241], ["N", 1.0, 0.3333, 0.241], ["H", 0.3333, 1.0, 0.2632], ["H", 0.1667, 0.1667, 0.2632], ["H", 0.3333, 0.5, 0.2632], ["H", 0.5, 0.8333, 0.2632], ["H", 0.6667, 0.6667, 0.2632], ["H", 0.6667, 0.1667, 0.2632], ["H", 0.8333, 0.5, 0.2632], ["H", 0.0, 0.8333, 0.2632], ["H", 1.0, 0.3333, 0.2632], ["O", 0.0886, 0.4454, 0.7536], ["Si", 0.4251, 0.2392, 0.793], ["Sm", 0.5653, 0.4203, 0.8638], ["O", 0.3359, 0.175, 0.6501], ["O", 0.4815, 0.3764, 0.7741], ["O", 0.8517, 0.8693, 0.8392], ["O", 0.6833, 0.3285, 0.8411], ["O", 0.4067, 0.7412, 0.8439], ["O", 0.2583, 0.7633, 0.9113], ["O", 0.2255, 0.717, 0.7241], ["O", 0.1502, 0.269, 0.7344], ["Sm", 0.6271, 0.8042, 0.8643], ["O", 0.1694, 0.0126, 0.9138], ["Sm", 0.9133, 0.8218, 0.7434], ["O", 0.4839, 0.118, 0.7287], ["O", 0.5641, 0.0292, 0.8976], ["O", 0.8889, 0.9997, 0.7281], ["O", 0.3633, 0.5289, 0.734], ["O", 0.1628, 0.078, 0.8499], ["Sm", 0.3376, 0.3758, 0.9367], ["Si", 0.4678, 0.3113, 0.6633], ["O", 0.9483, 0.5856, 0.7531], ["O", 0.1694, 0.8768, 0.9608], ["O", 0.6722, 0.0815, 0.7631], ["Si", 0.343, 0.6872, 0.9228], ["Sm", 0.5254, 0.5937, 0.7713], ["O", 0.1517, 0.8435, 0.6533], ["Sm", 0.9082, 0.4707, 0.8509], ["O", 0.6302, 0.0051, 0.8499], ["Sm", 0.0203, 0.0488, 0.8862], ["O", 0.5322, 0.4997, 0.963], ["O", 0.3551, 0.6735, 0.9574], ["O", 0.4941, 0.758, 0.906], ["Sm", 0.4564, 0.5752, 0.687], ["O", 0.9494, 0.4355, 0.8005], ["O", 0.9858, 0.9567, 0.6516], ["Si", 0.5608, 0.907, 0.6736], ["Sm", 0.0219, 0.7013, 0.9247], ["O", 0.8416, 0.1732, 0.9607], ["O", 0.9569, 0.7756, 0.6933], ["O", 0.6898, 0.6814, 0.6944], ["O", 0.4083, 0.264, 0.8281], ["O", 0.1702, 0.4681, 0.696], ["O", 0.3908, 0.912, 0.7664], ["Si", 0.7901, 0.4983, 0.7394], ["O", 0.0848, 0.2794, 0.8946], ["O", 0.7907, 0.0119, 0.8919], ["O", 0.2747, 0.1241, 0.7808], ["O", 0.3411, 0.0039, 0.8354], ["Sm", 0.2324, 0.7038, 0.6772], ["O", 0.9761, 0.5259, 0.897], ["Si", 0.0742, 0.9089, 0.673], ["O", 0.2538, 0.5216, 0.9108], ["Sm", 0.9792, 0.3593, 0.9305], ["Sm", 0.3832, 0.8932, 0.8713], ["O", 0.6689, 0.0352, 0.6936], ["O", 0.2225, 0.4761, 0.8512], ["O", 0.8552, 0.2263, 0.6526], ["Sm", 0.9115, 0.1771, 0.7533], ["O", 0.917, 0.8057, 0.8885], ["O", 0.0141, 0.5404, 0.959], ["Si", 0.1955, 0.4318, 0.73], ["Sm", 0.717, 0.1733, 0.8147], ["Sm", 0.2945, 0.169, 0.7303], ["O", 0.3465, 0.5603, 0.7986], ["O", 0.8687, 0.075, 0.8007], ["O", 0.7743, 0.5991, 0.8527], ["O", 0.1579, 0.3439, 0.9603], ["O", 0.419, 0.1712, 0.8804], ["O", 0.8118, 0.6169, 0.6498], ["O", 0.0364, 0.0213, 0.9603], ["O", 0.74, 0.3377, 0.7434], ["O", 0.3479, 0.6279, 0.6496], ["O", 0.7092, 0.8013, 0.7877], ["O", 0.4562, 0.3332, 0.6977], ["Si", 0.3666, 0.5856, 0.8326], ["O", 0.7649, 0.2356, 0.9075], ["Si", 0.5224, 0.0702, 0.759], ["O", 0.4628, 0.7807, 0.6947], ["O", 0.15, 0.8837, 0.751], ["Si", 0.3264, 0.1288, 0.851], ["Si", 0.2381, 0.8019, 0.7522], ["O", 0.6651, 0.3553, 0.962], ["Sm", 0.5449, 0.1875, 0.9249], ["O", 0.9766, 0.9145, 0.7886], ["Si", 0.847, 0.9198, 0.8037], ["Si", 0.0366, 0.5344, 0.7739], ["Sm", 0.6882, 0.2454, 0.6978], ["Si", 0.6658, 0.4936, 0.9483], ["O", 0.4849, 0.456, 0.6491], ["O", 0.6108, 0.3045, 0.6546], ["O", 0.506, 0.5802, 0.8438], ["Sm", 0.1629, 0.9045, 0.8032], ["O", 0.3205, 0.1643, 0.9589], ["O", 0.67, 0.8804, 0.653], ["O", 0.6137, 0.4415, 0.9152], ["O", 0.52, 0.0292, 0.9593], ["O", 0.4622, 0.9441, 0.6531], ["Sm", 0.8787, 0.0515, 0.6814], ["Si", 0.2251, 0.4128, 0.8827], ["Si", 0.8998, 0.7556, 0.8549], ["O", 0.524, 0.1662, 0.788], ["O", 0.1677, 0.6933, 0.7815], ["Si", 0.0223, 0.3567, 0.6719], ["O", 0.7964, 0.5108, 0.7025], ["O", 0.1532, 0.0243, 0.697], ["Sm", 0.6764, 0.9752, 0.9381], ["O", 0.0325, 0.7556, 0.8403], ["O", 0.727, 0.5945, 0.75], ["O", 0.1078, 0.289, 0.6545], ["O", 0.6935, 0.8232, 0.9627], ["O", 0.031, 0.4962, 0.6554], ["Si", 0.1727, 0.018, 0.9486], ["O", 0.35, 0.3791, 0.8868], ["Si", 0.802, 0.641, 0.6834], ["O", 0.8117, 0.6326, 0.9569], ["O", 0.9267, 0.2731, 0.702], ["O", 0.8513, 0.2347, 0.8565], ["Si", 0.732, 0.1203, 0.8796]]}, "definitions": "The barrier for holes is the channel's valence edge less the insulator's, and that for electrons is the insulator's conduction edge less the channel's. By our own rule, the glass's valence edge passes over one filled level for every 20 anions, which in oxides usually puts it 0.2 to 0.7 eV under the highest, and with nitrogen can put it further. Its conduction edge passes over up to as many empty levels that are spread over fewer than ten atoms.", "run_times": ["r²SCAN and HSE06 on the channel's crystal in our DFT code (4 atoms): 11 s on 16 vCPUs (Intel Xeon).", "melt, quench and vibrations of the glass with PET-MAD, 6 runs (110 atoms): 1,749 to 2,078 s each on 4 vCPUs (AMD EPYC).", "r²SCAN relaxation of the glass in our DFT code, 6 runs (110 atoms): 252 to 716 s each on 16 vCPUs (Intel Xeon).", "levels of the glass in our DFT code, once with HSE06 and twice with dielectric-dependent PBE0, 6 runs (110 atoms): 326 to 575 s each on 16 vCPUs (Intel Xeon).", "melt and quench of the insulator on the channel with PET-MAD, 10 runs (287 atoms): 1,503 to 2,145 s each on 16 vCPUs (AMD EPYC).", "r²SCAN relaxation of the stack in our DFT code, 10 runs (377 atoms): 416 to 1,631 s each on 16 vCPUs (Intel Xeon)."]}